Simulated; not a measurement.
{"formula": "CaMg4Ga2", "space_group": "Cmmm", "property": "relaxed structure and formation energy", "method": {"name": "r²SCAN", "program": "dft", "known_error": "On alloys and other crystals with few anions or none in our tests, it missed measured formation enthalpies by 0.05 eV per atom and volumes by 1.5% on average. Its competing phases and elements may have used any of our builds. Put on one zero, their energies agreed within 0.13 meV per atom in nine of ten, but about one magnetic run in fifty ended in another state."}, "notes": ["A learned potential took the relaxation's first steps, and DFT finished it. No distortion of lower symmetry was looked for, except any that an order of spins or orbitals brings, so the crystal may be unstable against one.", "The hull is built from a list of measured and predicted phases of these elements, in the same method. Most of those were relaxed by a learned potential and then loosely by DFT, which in a few left the potential's cell as it was.", "The states at the Fermi level are averaged over about 0.1 eV.", "A label such as Mg1 counts that element's sites, in the structure's order.", "The formation energy is relative to fcc Ca, hcp Mg and α-Ga."], "values": {"formation_energy_eV_per_atom": -0.248, "energy_above_hull_meV_per_atom": 12, "cohesive_energy_eV_per_atom": 2.33, "band_gap_eV": 0.0, "states_at_fermi_level_per_eV_per_atom": 0.36, "unenhanced_sommerfeld_coefficient_mJ_per_K2_per_mol_of_atoms": 0.84, "density_g_per_cm3": 2.89, "volume_Å3_per_atom": 22.7, "magnetic_order": "none", "dimensions_of_bonding": 3, "is_polar": false, "nearest_neighbours_Å": {"Ga–Ga": 2.44, "Mg–Ga": 2.75, "Ca–Ga": 3.38}, "neighbours": {"Ca": "8 Ga at 3.38 Å and 8 Mg (4 at 3.61 and 4 at 3.62 Å)", "Mg1": "2 Ga at 2.76 Å (108° apart), 8 Mg (4 at 3.15, 2 at 3.20 and 2 at 3.21 Å) and 2 Ca at 3.62 Å [cuboctahedron]", "Mg2": "2 Ga at 2.75 Å (108° apart), 8 Mg (4 at 3.15, 2 at 3.21 and 2 at 3.22 Å) and 2 Ca at 3.61 Å", "Ga": "1 Ga at 2.44 Å, 4 Mg (2 at 2.75 and 2 at 2.76 Å) and 4 Ca at 3.38 Å"}, "lowest_mixture_of_other_formulas": [{"formula": "CaMg2Ga2", "space_group": "I4/mmm", "share_of_atoms": 0.714, "formation_energy_eV_per_atom": -0.363, "structure_is_from": "Alexandria"}, {"formula": "Mg", "share_of_atoms": 0.286}], "energy_above_that_mixture_meV_per_atom": 12}, "structure": {"cell": {"a": 4.452, "b": 16.022, "c": 4.456}, "sites": [["Ca", "2a", 0, 0, 0], ["Mg", "4i", 0, 0.3219, 0], ["Mg", "4j", 0, 0.1775, 0.5], ["Ga", "4j", 0, 0.4238, 0.5]], "relaxed_in": "r²SCAN", "before_relaxation": {"source": "a calculated one from the Alexandria database", "space_group": "Cmmm", "cell": {"a": 4.436, "b": 16.366, "c": 4.45}, "sites": [["Ca", "2a", 0, 0, 0], ["Mg", "4i", 0, 0.3212, 0], ["Mg", "4j", 0, 0.1781, 0.5], ["Ga", "4j", 0, 0.4243, 0.5]]}}, "notes_on_the_results": {"notes": ["Another structure of this formula, one from Alexandria in space group P4_2/mnm, lies 5 meV per atom above the crystal, which counts as a tie, and has nearly the same volume.", "No moments survive from a start with parallel spins."]}, "run_times": {"relaxation_and_ground_state": ["The learned potential PET-MAD, first guess at the structure, which DFT may not use (7 atoms): 9 s on 4 vCPUs (AMD EPYC).", "r²SCAN single point, 4 runs (7 atoms): from 9 s (216 k-points, light settings) to 18 s (216 k-points, spin-polarised, light settings) on 4 vCPUs (AMD EPYC), summing to 56 s.", "r²SCAN relaxation, 2 runs (7 atoms): 8 s (280 k-points, 5 steps) and 16 s (540 k-points, 6 steps) on 16 vCPUs (AMD EPYC).", "r²SCAN single point with band energies (7 atoms, 280 k-points, bands at 262 k-points): 8 s on 16 vCPUs (AMD EPYC).", "Together these used 13 vCPU-minutes."]}}